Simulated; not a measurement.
{"formula": "SrCuScS3", "space_group": "Cmcm", "property": "lattice thermal conductivity", "of": {"temperature_K": 600}, "method": {"name": "the phonons' Boltzmann equation with three-phonon, four-phonon and isotope scattering, and wave-like tunnelling between branches, on forces from r²SCAN", "program": "The DFT code, phono3py 4.13 and FourPhonon 1.3, with our own scripts for the force constants", "known_error": "In our test of r²SCAN near 300 K on 7 crystals with such strongly damped phonons, it was typically a factor of 1.4 from the measured value, and mostly too low."}, "notes": ["The crystal is taken as perfectly ordered, and any mixing of its elements on one kind of site, as in a solid solution, would usually lower the conductivity, and greatly if their masses differ widely.", "The conductivity is a mean over directions, for the perfect lattice as it is at 0 K, whether or not that survives to this temperature.", "The force constants were fitted to the forces in 118 randomly displaced supercells, with Born charges found by perturbation theory with r²SCAN.", "The strongest bonds set the cubic forces' share, which says little of a loosely held atom.", "The carriers' medians are weighted by the heat that each mode carries, and that of the free path needn't be the product of the other two. These medians follow whichever modes still carry the heat, so more scattering can raise them.", "Branches are counted from the lowest at each wavevector.", "The phonons' mesh has 750 wavevectors, and a listed mode's share of the heat is that of all its equivalent wavevectors together. The modes nearest Γ also stand for the longer waves that the mesh misses, so their shares, and those of the lowest frequencies, depend on the mesh. The four-phonon rates are sampled at random, so the lifetime and share of a mode that is scattered mostly that way can be far off.", "Tunnelling between branches is in the conductivity, and is left out of the shares of the heat and of the medians.", "An element's sites are numbered in the order in which the structure lists them.", "Wavevectors q are in the reciprocal axes of the conventional cell. After ≡ comes the shortest equivalent one.", "The remaining notes are on the crystal's structure and ground state.", "r²SCAN puts Cu's and Ag's filled d levels too high, so such a compound's gap is typically 0.6 to 1.1 eV too narrow, and can close."], "caution": "Some of these results are doubtful; see the notes after them.", "values": {"conductivity_W_per_m_K": 1.4, "conductivity_by_axis_W_per_m_K": {"a": 2.0, "b": 1.1, "c": 1.2}, "isotopically_pure_conductivity_W_per_m_K": 1.4, "conductivity_in_100_nm_grains_W_per_m_K": 1.2, "conductivity_by_axis_within_one_100_nm_grain_W_per_m_K": {"a": 1.8, "b": 0.81, "c": 1.1}, "frequency_below_which_heat_is_carried_in_100_nm_grains_cm-1": {"50%": 75, "90%": 196}, "percent_of_heat_by_the_lowest_three_branches_in_100_nm_grains": 50, "lattice_thermal_diffusivity_mm2_per_s": 0.71, "isochoric_heat_capacity_MJ_per_m3_K": 2.02, "heat_carriers": {"median_free_path_nm": 6.8, "median_speed_km_per_s": 2.8, "median_lifetime_ps": 2.9, "percent_of_heat_capacity_that_carries_half_the_heat": 1.2}, "frequency_below_which_heat_is_carried_cm-1": {"50%": 60, "90%": 191}, "percent_of_heat_by_frequency_cm-1": {"0 to 25": 13, "25 to 50": 28, "50 to 75": 17, "75 to 100": 11, "100 to 125": 6, "125 to 150": 5, "150 to 175": 8, "175 to 200": 5, "200 to 225": 2, "225 to 250": 2, "over 250": 4}, "percent_of_heat_by_branch": {"1": 13, "2": 18, "3": 26, "4": 3, "5": 3, "6": 3, "7 to 36": 33}, "modes_that_carry_the_most_heat": [{"branch": 3, "at": "q = (0, 1/5, 0)", "equivalent_wavevectors": 2, "frequency_cm-1": 26, "speed_km_per_s": 5.0, "lifetime_ps": 32, "percent_of_heat": 4.8}, {"branch": 3, "at": "q = (1/15, 0, 0)", "equivalent_wavevectors": 2, "frequency_cm-1": 35, "speed_km_per_s": 5.8, "lifetime_ps": 17, "percent_of_heat": 4.1}, {"branch": 2, "at": "q = (1/15, 1/5, 0)", "equivalent_wavevectors": 4, "frequency_cm-1": 25, "speed_km_per_s": 3.1, "lifetime_ps": 29, "percent_of_heat": 3.1}, {"branch": 3, "at": "q = (1/15, 1/5, 1/5)", "equivalent_wavevectors": 8, "frequency_cm-1": 52, "speed_km_per_s": 4.4, "lifetime_ps": 4.5, "percent_of_heat": 1.9}, {"branch": 3, "at": "q = (1/15, 1/5, 0)", "equivalent_wavevectors": 4, "frequency_cm-1": 45, "speed_km_per_s": 5.5, "lifetime_ps": 5.3, "percent_of_heat": 1.9}, {"branch": 1, "at": "q = (0, 1/5, 1/5)", "equivalent_wavevectors": 4, "frequency_cm-1": 25, "speed_km_per_s": 3.2, "lifetime_ps": 13, "percent_of_heat": 1.8}, {"branch": 2, "at": "q = (0, 0, 1/5)", "equivalent_wavevectors": 2, "frequency_cm-1": 22, "speed_km_per_s": 3.1, "lifetime_ps": 20, "percent_of_heat": 1.7}, {"branch": 3, "at": "q = (0, 2/5, 0)", "equivalent_wavevectors": 2, "frequency_cm-1": 52, "speed_km_per_s": 4.7, "lifetime_ps": 15, "percent_of_heat": 1.6}], "heat_capacity_weighted_anharmonic_linewidth_percent_of_frequency": 5.9, "cubic_forces_at_classical_thermal_displacements_percent_of_harmonic": 29, "four_phonon_percent_of_heat_carrying_phonons_scattering": 18, "tunnelling_percent_of_conductivity": 18}, "structure": {"cell": {"a": 3.827, "b": 12.906, "c": 9.744}, "sites": [["Sr", "4c", 0, 0.2522, 0.25], ["Cu", "4c", 0, 0.5292, 0.25], ["Sc", "4a", 0, 0, 0], ["S", "4c", 0, 0.9275, 0.25], ["S", "8f", 0, 0.3679, 0.5587]], "relaxed_in": "r²SCAN", "starting_structure": "a calculated one, made by putting other elements into a structure from the Materials Project or the Crystallography Open Database and relaxing it with the learned potential PET-OMat"}, "ground_state": {"method": "r²SCAN", "program": "dft", "energy_above_hull_meV_per_atom": 0, "magnetic_order": "none"}, "notes_on_the_results": {"notes": ["The conductivity would be 21% higher without four-phonon scattering, and unchanged in the relaxation-time approximation.", "Our own correction for the longest sound waves, which phono3py's mesh samples poorly, gives 9% of the conductivity.", "The grains' walls are taken to scatter every phonon. The conductivity in grains includes 0.26 W/(m K) of tunnelling, which was calculated again with the walls' scattering added to the modes' widths. The values by axis within one grain include tunnelling.", "Tunnelling isn't calculated again for the mean values without four-phonon scattering and with one isotope of each element, but is held at 0.26 W/(m K).", "By the fitted force constants, the lowest optical mode at Γ is 69 cm⁻¹, moving the atoms mostly along c, with 54% of its kinetic energy on Sr, 18% on S (12% on S2), 14% on Cu and 14% on Sc; and the lowest mode of the waves that double the cell, at the zone-boundary point q = (1, 0, 0) ≡ (0, 1, 0), is 23 cm⁻¹, moving the atoms mostly along c, with 33% of its kinetic energy on Sr, 31% on S (22% on S2), 19% on Sc and 17% on Cu. Under 40 cm⁻¹ the fit can be off by tens of cm⁻¹, and can hide a weak instability. A mode can be low because its atoms are heavy, so these shares needn't show which atom is held most loosely.", "At 600 K its phonons are strongly damped. Heat then also shifts their frequencies, which is left out, and can change the value by a third or more.", "A separate calculation of its harmonic spectrum, by frozen waves, found no imaginary mode at its own wavevectors."]}, "run_times": {"this_property": ["Drawing of randomly displaced supercells: 2 s on 4 vCPUs (AMD EPYC).", "r²SCAN single point, 104 runs: from 9 s (36 atoms, 12 k-points) to 48 s (60 atoms, 24 k-points) on 16 vCPUs (AMD EPYC), summing to 25 min.", "r²SCAN single point, 18 runs (36 atoms): from 16 s (2×2×2 k-mesh) to 24 s (10 k-points) on 4 vCPUs (AMD EPYC), summing to 6.2 min.", "r²SCAN DFPT permittivity and Born charges with their ground state (12 atoms, 96 k-points, further k-points of its own for the field's response): 32 s on 16 vCPUs (AMD EPYC).", "phono3py and FourPhonon, phonon Boltzmann transport with three-phonon scattering and randomly sampled four-phonon processes, after a fit of force constants to given forces (12 atoms, 750 three-phonon q-points): 3.5 min on 16 vCPUs (AMD EPYC).", "Together these used 8.2 vCPU-hours."]}}